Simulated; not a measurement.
{"formula": "Hg3AsS4Cl", "space_group": "P6_3mc", "property": "relaxed structure and formation energy", "method": {"name": "r²SCAN+rVV10", "program": "dft", "known_error": "On compounds with a large volume per atom in our tests, it missed measured formation enthalpies by 0.06 eV per atom and volumes by 1.7% on average. Its competing phases and elements may have used any of our builds. Put on one zero, their energies agreed within 0.13 meV per atom in nine of ten, but about one magnetic run in fifty ended in another state."}, "notes": ["A learned potential took the relaxation's first steps, and DFT finished it. No distortion of lower symmetry was looked for, except any that an order of spins or orbitals brings, so the crystal may be unstable against one.", "The values with spin–orbit coupling rest on a further run, with no atom moved. All the others leave it out.", "The hull is built from a list of measured and predicted phases of these elements, in the same method. Most of those were relaxed by a learned potential and then loosely by DFT, which in a few left the potential's cell as it was.", "A label such as S1 counts that element's sites, in the structure's order.", "Our list of phases has no other structure of this formula, so none was compared.", "The gap in r²SCAN+rVV10 is typically 20 to 30% too narrow, by our tests."], "values": {"formation_energy_eV_per_atom": -0.339, "energy_above_hull_meV_per_atom": 8, "cohesive_energy_eV_per_atom": 2.44, "band_gap_eV": 1.66, "gap_is_direct": false, "least_direct_gap_eV": 2.11, "density_g_per_cm3": 6.43, "volume_Å3_per_atom": 24.1, "magnetic_order": "none", "formation_energy_with_spin_orbit_eV_per_atom": -0.344, "band_gap_with_spin_orbit_eV": 1.67, "least_direct_gap_with_spin_orbit_eV": 2.09, "dimensions_of_bonding": 3, "is_polar": true, "nearest_neighbours_Å": {"As–S": 2.28, "Hg–S": 2.46, "Hg–Cl": 2.95}, "neighbours": {"Hg": "3 S (1 at 2.46 and 2 at 2.54 Å) and 2 Cl at 2.95 and 3.29 Å", "As": "3 S at 2.28 Å [AsS₃ trigonal pyramid]", "S1": "3 Hg at 2.46 Å", "S2": "1 As at 2.28 Å and 2 Hg at 2.54 Å", "Cl": "6 Hg (3 at 2.95 and 3 at 3.29 Å)"}, "shortest_distances_of_other_pairs_Å": {"Hg–Hg": 3.66}, "lowest_mixture_of_other_formulas": [{"formula": "Hg3S2Cl2", "space_group": "I2_13", "share_of_atoms": 0.389, "formation_energy_eV_per_atom": -0.562, "structure_is_from": "the Materials Project"}, {"formula": "HgS", "space_group": "P3_221", "share_of_atoms": 0.333, "formation_energy_eV_per_atom": -0.242, "structure_is_from": "the Materials Project"}, {"formula": "As2S3", "space_group": "P2_1/c", "share_of_atoms": 0.278, "formation_energy_eV_per_atom": -0.172, "structure_is_from": "the Materials Project"}], "energy_above_that_mixture_meV_per_atom": 8}, "structure": {"cell": {"a": 7.485, "c": 8.941}, "sites": [["Hg", "6c", 0.4962, 0.5038, 0], ["As", "2a", 0, 0, 0.0208], ["S", "2b", "1/3", "2/3", 0.1411], ["S", "6c", 0.1483, 0.8517, 0.3829], ["Cl", "2b", "1/3", "2/3", 0.718]], "relaxed_in": "r²SCAN+rVV10", "before_relaxation": {"source": "a measured one from the Crystallography Open Database", "space_group": "P6_3mc", "cell": {"a": 7.431, "c": 9.003}, "sites": [["Hg", "6c", 0.4959, 0.5041, 0], ["As", "2a", 0, 0, 0.0227], ["S", "2b", "1/3", "2/3", 0.1387], ["S", "6c", 0.1486, 0.8514, 0.3859], ["Cl", "2b", "1/3", "2/3", 0.7193]]}}, "measured": ["Measured at an unlisted temperature: a = 7.431 Å and c = 9.003 Å (Inorganic Chemistry, 2000; COD 4321633). The relaxed volume is 0.8% larger. In the measured cell, the relaxed fractional coordinates put every atom within 0.04 Å of its measured place.", "The measured optical gap is 2.41 eV, taken as an indirect gap, at room temperature, from a Tauc plot of absorption, on a single crystal, taken here to be of the form with space group P6_3mc (Xu et al., Inorganic Chemistry Frontiers, 2024)."], "notes_on_the_results": {"notes": ["Through its 3 S and 2 Cl, Hg shares edges with 4 Hg, and corners with 6 Hg (Hg–Cl–Hg 91 to 138°) and 2 As. Through its 3 S, As shares corners with 6 Hg.", "The formation energy is relative to solid Hg, grey As, orthorhombic S₈ and Cl₂ molecules.", "No moments survive from a start with parallel spins.", "The band gap is indirect, from K to a point near k = (0, 0, 0.27). The least direct gap lies at a point near k = (0.03, 0.03, 0). Here k is in the reciprocal axes of the conventional cell."]}, "run_times": {"relaxation_and_ground_state": ["The learned potential PET-MAD, first guess at the structure, which DFT may not use (18 atoms): 10 s on 4 vCPUs (AMD EPYC).", "r²SCAN+rVV10 single point, 2 runs (18 atoms, 3×3×3 k-mesh): 10 s and 21 s (spin-polarised) on 4 vCPUs (AMD EPYC).", "r²SCAN+rVV10 relaxation, 2 runs (18 atoms): 7 s (5×5×5 k-mesh, 2 steps) and 11 s (3×3×3 k-mesh, 7 steps) on 16 vCPUs (AMD EPYC).", "r²SCAN+rVV10 single point with band energies (18 atoms, 3×3×3 k-mesh, bands at 34 k-points): 10 s on 16 vCPUs (AMD EPYC).", "r²SCAN+rVV10 single point with band energies, 2 runs (18 atoms, 3×3×3 k-mesh): 20 s (bands at 12 k-points) and 34 s (bands at 14 k-points) on 4 vCPUs (AMD EPYC).", "r²SCAN+rVV10+SOC single point with band energies (18 atoms, 3×3×3 k-mesh, bands at 12 k-points): 33 s on 16 vCPUs (Intel Xeon).", "Together these used 23 vCPU-minutes."]}}